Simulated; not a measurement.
{"guest": "O", "face": "CsCl-type RuSi(110)", "about": "O on the face and between the atoms under it. That bears on whether it gathers at the face of a growing film of RuSi, or is buried in it. The face was cut from the crystal with a = 2.93 Å, with Ru and Si outermost.", "coverage": "4 O atoms in the cell, or 5.5 on each nm². One goes under the face while the others stay on their sites.", "method": "Plane-wave PAW DFT in VASP 6.6.1, with its usual datasets at 450 eV. rev-vdW-DF2 made the structures, from the proposals of the learned potential PET-MAD. RPBE, BEEF-vdW and r²SCAN+rVV10 are single points on those, with all lengths scaled to each one's own lattice. The face is an ideal one, in a small cell with no other defect, and energies are electronic unless they say otherwise. The slab is Ru36Si36, 10.4 Å thick with its lowest 24 atoms held, in a cell of 0.73 nm² by 23.9 Å. Its k-mesh is 3×3 for structures and 4×4 shifted for energies, which are extrapolated from a Gaussian smearing of 0.2 eV, and have a dipole correction. The slab's runs have no spin, and each state was tested for a magnet from one start in rev-vdW-DF2. Against rev-vdW-DF2's, lengths are +0.6% in RPBE, +0.3% in BEEF-vdW, -0.6% in r²SCAN+rVV10. A depth is measured from the surface that a ball of radius 4 Å traces as it rolls over the film's nuclei. An atom is on the face where that is negative, shallow down to 2.15 Å, and deep from there to 4.3 Å.", "search": "PET-MAD relaxed 64 layers on the lone atom's sites, and DFT 3 of them. The layer is the lowest whose atoms all stay apart and on the face. It was then lowered by 1 move of a single atom to a better site on the face. The atom that goes under is PET-MAD's most weakly bound, among those whose removal moves no other by over 0.9 Å, if there are any. PET-MAD relaxed 480 starts of that atom, on the face and under it, and found 92 minima that leave the other atoms on their sites. DFT relaxed the lowest few of each zone. A zone's state is the lowest that ended there. Any structure in which whole planes of the film had slid was set aside, even if lower, since these values are for the unfaulted film. PET-MAD then tried 192 bands between near minima, and 96 pushes of the atom. A top is the highest saddle that DFT converged on the lowest route that was found between two states, and was followed down on both sides. A route may begin at any site on the face whose depth is less than −0.8 Å, since moves along the face are taken to be easier. A lower state or route may exist, and a hop this near the face needn't have the bulk's barrier. Last, as a test, each buried state with a film atom over 0.6 Å off its clean site was shaken at random, by about 0.08 Å an atom, and relaxed again. One such shake can miss an unstable state.", "known_errors": ["Our check against measurements, mostly quoted ones, had only lone atoms in pure metals, with no halogen and only two on a lattice site. It added the interstitials' zero-point energies. For the deepest H's energy against the enthalpy of solution in the bulk, in 14 cases (H), rev-vdW-DF2 was off by a mean 0.11 eV (24% of their mean size), and by 21% in the changes between them, which met our mark. The first figure is 42% in RPBE, 52% in BEEF-vdW and 23% in r²SCAN+rVV10. For the face's state against the deepest, beside the enthalpy of segregation, in 15 cases (C, S, Si and H), rev-vdW-DF2 was off by a mean 0.29 eV (23% of their mean size), and by 56% in the changes between them, which missed our mark. The first figure is 25% in RPBE, 25% in BEEF-vdW and 30% in r²SCAN+rVV10. Those on a lattice site were off by 0.70 eV (50%) and 0.75 eV (79%), against measurements that we had marked beforehand as weak.", "For the barriers against measured ones, most of which are of diffusion in the bulk and were set beside the inner hop's, in 15 cases (C, H, N and O), rev-vdW-DF2 was off by a mean 0.24 eV (18% of their mean size), and by 34% in the changes between them, which missed our mark. The first figure is 17% in RPBE, 19% in BEEF-vdW and 19% in r²SCAN+rVV10.", "In random samples, the differences between a case's states and tops moved by a mean 0.01 eV (1% of their mean size) and at most 0.10 eV, in 174 cases, with two more k-points each way in rev-vdW-DF2. Lone atoms' formation energies then moved by a mean 0.01 eV (1% of their mean size) and at most 0.14 eV, in 171 cases. The Bader charges' grid wasn't tested.", "Our DFT code, a second code with its own datasets, differed on the energies between states and tops by a mean 0.02 eV (1% of their mean size) and at most 0.14 eV, in 122 cases, and in r²SCAN+rVV10 by a mean 0.02 eV (1% of their mean size) and at most 0.15 eV, in 122 cases. It didn't repeat the formation energies.", "On lattice sites, a larger slab moved those differences in rev-vdW-DF2 by a mean 0.11 eV (13% of their mean size) and at most 0.53 eV, in 18 cases, and the formation energies by a mean 0.09 eV (5% of their mean size) and at most 0.59 eV, in 20 cases.", "Between the atoms, a larger slab moved those differences in rev-vdW-DF2 by a mean 0.08 eV (4% of their mean size) and at most 0.37 eV, in 9 cases, and the formation energies by a mean 0.05 eV (4% of their mean size) and at most 0.20 eV, in 9 cases.", "With three times the starts, on the same potential, 1 of 119 states and 1 of 15 tops were new or over 0.05 eV lower."], "states": {"on the face": {"mean_formation_energy_eV": {"from": "H2O less H2, in the gas", "rev-vdW-DF2": -0.33, "RPBE": 0.08, "BEEF-vdW": -0.19, "r²SCAN+rVV10": -0.38, "range": "0.46 eV, 188% of their mean size", "signs": "differ"}, "in_rev-vdW-DF2": {"depth_Å": -1.02, "height_over_the_clean_face's_outermost_atoms_Å": 0.96, "nearest_neighbours_Å": {"Si": [1.65], "Ru": [2.05]}, "nearest_other_guest_Å": 2.54, "bader_charge_e": -1.26, "largest_move_of_a_film_atom_Å": 1.24, "strain_energy_of_the_film_without_its_guests_on_the_structures_mesh_eV": 3.15, "wavenumbers_cm-1": "344 417 715", "it_and_its_neighbours_Å": "O 0.00 0.00 0.96; Si 1.58 0.49 0.95; Ru -1.40 1.06 -0.11; O -0.87 2.79 1.04; O 2.30 -0.98 1.42; O 1.55 1.95 1.86"}}, "shallow": {"energy_over_that_on_the_face_eV": {"rev-vdW-DF2": 2.25, "RPBE": 2.38, "BEEF-vdW": 2.32, "r²SCAN+rVV10": 2.45, "range": "0.20 eV, 9% of their mean size", "signs": "agree"}, "in_rev-vdW-DF2": {"depth_Å": 1.46, "height_over_the_clean_face's_outermost_atoms_Å": -1.06, "nearest_neighbours_Å": {"Si": [1.75, 1.84], "Ru": [2.13]}, "nearest_other_guest_Å": 2.68, "bader_charge_e": -1.46, "largest_move_of_a_film_atom_Å": 1.39, "strain_energy_of_the_film_without_its_guests_on_the_structures_mesh_eV": 5.91, "wavenumbers_cm-1": "351 450 594", "it_and_its_neighbours_Å": "O 0.00 0.00 -1.06; Si -1.68 -0.49 -1.18; Si 0.05 -0.02 0.78; Ru 1.38 -1.06 -2.29; O -1.42 3.06 1.27; O 1.44 -0.98 0.98; O 0.68 1.57 1.11"}}, "deep": {"energy_over_that_on_the_face_eV": {"rev-vdW-DF2": 3.3, "RPBE": 3.45, "BEEF-vdW": 3.47, "r²SCAN+rVV10": 3.85, "range": "0.55 eV, 16% of their mean size", "signs": "agree"}, "in_rev-vdW-DF2": {"depth_Å": 2.9, "height_over_the_clean_face's_outermost_atoms_Å": -2.98, "nearest_neighbours_Å": {"Si": [1.77, 1.8], "Ru": [2.06, 2.1]}, "nearest_other_guest_Å": 4.71, "bader_charge_e": -1.49, "largest_move_of_a_film_atom_Å": 0.85, "strain_energy_of_the_film_without_its_guests_on_the_structures_mesh_eV": 3.71, "wavenumbers_cm-1": "420 518 551", "it_and_its_neighbours_Å": "O 0.00 0.00 -2.98; Si -0.87 -1.22 -2.03; Si 1.20 -0.53 -4.21; Ru 1.02 1.02 -1.51; Ru -1.50 0.24 -4.43; O -0.94 2.05 1.16; O 1.95 -1.70 1.20; O 1.46 0.99 1.57"}}}, "barriers": {"rates": "By transition-state theory for one atom, at kT/h over the highest in free energy of the top and the two states, with no tunnelling or count of equivalent paths. Only that atom vibrates, harmonically and as in rev-vdW-DF2, with modes under 50 cm⁻¹ raised to that. At a top it has the two modes across its own motion.", "°C": [200, 300, 400], "from the face to the shallow state": {"route": "PET-MAD's route has 2 saddles, of which DFT tried the highest 1.", "inward": {"barrier_eV": {"rev-vdW-DF2": 2.79, "RPBE": 2.99, "BEEF-vdW": 2.87, "r²SCAN+rVV10": 3.1, "range": "0.31 eV, 11% of their mean size"}, "rev-vdW-DF2_zero_point_change_to_the_top_eV": -0.04, "rev-vdW-DF2_prefactor_at_300_°C_per_s": "8.5e+12", "log10_rate_constant_per_s": {"rev-vdW-DF2": [-16.4, -11.2, -7.6], "RPBE": [-18.6, -13.0, -9.2], "BEEF-vdW": [-17.3, -12.0, -8.3], "r²SCAN+rVV10": [-19.8, -14.0, -10.0], "range": [3.4, 2.8, 2.4]}}, "outward": {"no_single_barrier_or_rate": "On PET-MAD the route passes a minimum 1.4 eV under this state, at a depth of 0.5 Å, from which it has to climb 0.7 eV. If it is that deep, it would hold the atom, and the top's height wouldn't give the time that this way takes.", "top_over_this_state_eV": {"rev-vdW-DF2": 0.54, "RPBE": 0.61, "BEEF-vdW": 0.55, "r²SCAN+rVV10": 0.65, "range": "0.11 eV, 19% of their mean size"}}, "top_in_rev-vdW-DF2": {"depth_Å": 1.4, "height_over_the_clean_face's_outermost_atoms_Å": -0.98, "nearest_neighbours_Å": {"Si": [1.81, 1.82], "Ru": [2.12, 2.2]}, "nearest_other_guest_Å": 2.72, "bader_charge_e": -1.44, "largest_move_of_a_film_atom_Å": 1.1, "strain_energy_of_the_film_without_its_guests_on_the_structures_mesh_eV": 4.68, "wavenumbers_cm-1": "388 491", "it_and_its_neighbours_Å": "O 0.00 0.00 -0.98; Si 0.06 -0.17 0.82; Si -1.47 -0.70 -1.80; Ru 0.30 1.59 -2.34; Ru 1.27 -1.28 -2.24; O -1.52 2.64 1.14; O 1.44 -1.16 1.05; O 0.71 1.37 1.26"}, "minima_on_its_two_sides_in_rev-vdW-DF2": {"outer": {"is": "with a further guest on another site", "depth_Å": 0.55, "eV_against_the_top_on_the_structures_mesh": -1.62}, "inner": {"is": "shallow", "depth_Å": 1.46, "eV_against_the_top_on_the_structures_mesh": -0.5}}}, "from the shallow state to the deep state": {"route": "PET-MAD's route has 6 saddles, of which DFT tried the highest 3. DFT tried the tops of 3 routes.", "inward": {"no_single_barrier_or_rate": "In rev-vdW-DF2 on the structures' mesh, the route passes a minimum 1.12 eV under this state, at a depth of 0.6 Å, from which it has to climb 2.49 eV. That minimum would hold the atom, and the top's height wouldn't give the time that this way takes.", "top_over_this_state_eV": {"rev-vdW-DF2": 1.44, "RPBE": 1.47, "BEEF-vdW": 1.56, "r²SCAN+rVV10": 1.85, "range": "0.41 eV, 26% of their mean size"}}, "outward": {"no_single_barrier_or_rate": "In rev-vdW-DF2 on the structures' mesh, the route passes a minimum 2.10 eV under this state, at a depth of 0.6 Å, from which it has to climb 1.62 eV. That minimum would hold the atom, and the top's height wouldn't give the time that this way takes.", "top_over_this_state_eV": {"rev-vdW-DF2": 0.39, "RPBE": 0.4, "BEEF-vdW": 0.41, "r²SCAN+rVV10": 0.45, "range": "0.06 eV, 15% of their mean size"}}, "top_in_rev-vdW-DF2": {"depth_Å": 2.69, "height_over_the_clean_face's_outermost_atoms_Å": -2.77, "nearest_neighbours_Å": {"Si": [1.75, 2.09, 2.18], "Ru": [2.05, 2.06]}, "nearest_other_guest_Å": 4.19, "bader_charge_e": -1.46, "largest_move_of_a_film_atom_Å": 0.9, "strain_energy_of_the_film_without_its_guests_on_the_structures_mesh_eV": 3.73, "wavenumbers_cm-1": "536 609", "it_and_its_neighbours_Å": "O 0.00 0.00 -2.77; Si -1.30 0.87 -1.97; Ru 1.58 0.18 -1.47; Ru -0.91 -0.71 -4.47; Si -0.22 -1.94 -2.04; Si 0.70 1.50 -4.19; O -0.39 1.20 1.23; O 2.52 -2.52 1.21; O 2.05 0.16 1.60"}, "minima_on_its_two_sides_in_rev-vdW-DF2": {"outer": {"is": "deep", "depth_Å": 2.85, "eV_against_the_top_on_the_structures_mesh": -0.3}, "inner": {"is": "deep", "depth_Å": 2.59, "eV_against_the_top_on_the_structures_mesh": -0.23}}}}, "doubts": ["Some of these results are doubtful; see the notes after them."], "notes_on_the_results": {"doubts": ["The layer has rebuilt the face, with one of the film's atoms 1.2 Å off its clean site. The film's sites are counted from that form, and other such forms may be lower.", "The shallow state has a whole plane of the film shifted sideways by 0.4 Å, so its energy may depend on the slab's size.", "The shallow state isn't the lowest that was found. A structure with a further guest on another site lies 1.12 eV lower, in rev-vdW-DF2 on the structures' mesh, and such structures weren't sought for themselves."]}, "run_times": ["rev-vdW-DF2 single points on a crystal at several volumes in VASP (2 atoms): 370 s on 16 vCPUs (AMD EPYC).", "RPBE single points on a crystal at several volumes in VASP (2 atoms): 31 s on 16 vCPUs (AMD EPYC).", "BEEF-vdW single points on a crystal at several volumes in VASP (2 atoms): 431 s on 16 vCPUs (AMD EPYC).", "r²SCAN+rVV10 single points on a crystal at several volumes in VASP (2 atoms): 89 s on 16 vCPUs (AMD EPYC).", "a search with the learned potential PET-MAD, 13 runs (72 to 76 atoms): 15 to 6,749 s each on 16 vCPUs (AMD EPYC, Intel Xeon).", "rev-vdW-DF2 relaxation of a slab in VASP, with the learned potential PET-MAD choosing the steps, 22 runs (72 to 76 atoms): 563 to 5,718 s each on 16 vCPUs (AMD EPYC, Intel Xeon).", "rev-vdW-DF2 single point on a slab in VASP, with Bader's charges by critic2, 10 runs (72 to 76 atoms): 364 to 1,393 s each on 16 vCPUs (AMD EPYC, Intel Xeon).", "RPBE, BEEF-vdW and r²SCAN+rVV10 single points on a slab in VASP, 7 runs (72 to 76 atoms): 1,485 to 5,064 s each on 16 vCPUs (AMD EPYC, Intel Xeon).", "rev-vdW-DF2 test for spin in VASP (72 atoms): 4,299 s on 16 vCPUs (AMD EPYC).", "rev-vdW-DF2 test for spin, force constants of a guest, and single point without it in VASP, 6 runs (76 atoms): 1,408 to 4,578 s each on 16 vCPUs (AMD EPYC, Intel Xeon).", "rev-vdW-DF2 search for a saddle in VASP, with the learned potential PET-MAD choosing the steps, 10 runs (76 atoms): 1,165 to 5,843 s each on 16 vCPUs (AMD EPYC).", "rev-vdW-DF2 relaxations from a saddle's two sides in VASP, with the learned potential PET-MAD choosing the steps, 3 runs (76 atoms): 911 to 2,341 s each on 16 vCPUs (AMD EPYC, Intel Xeon).", "rev-vdW-DF2 relaxation of a molecule, and its single points in four functionals, in VASP, 2 runs (2 to 3 atoms): 132 to 209 s each on 16 vCPUs (AMD EPYC)."]}